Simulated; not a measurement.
{"formula": "MnAl2Se2S2", "space_group": "C2", "property": "surface energy and band edges", "of": {"face": "(0 1 0)", "terminations": ["half a plane of Al, with 2 Se at 1.28 Å beneath it as cut", "half a plane of Al, with 2 S at 1.22 Å beneath it as cut"]}, "method": {"name": "r²SCAN on a slab, with HSE06 for the band edges that are marked so", "program": "dft", "known_error": "Magnets with a gap are untested, and on ten faces of other crystals ionisation energies were on average 0.8 eV too low in r²SCAN and 0.4 eV off in HSE06, and up to 1.7 and 1.1 too low."}, "notes": ["The slab was started in the crystal's magnetic order, and no other was tried at the face.", "The band edges are the crystal's own, and leave out the face's states in the gap, which either side may hold.", "The moments are sizes, for each element's outermost atoms, however deep those lie. Each is within a sphere whose radius is about 0.4 of its atom's shortest bond, so a change in that bond at the face changes the value by that alone.", "The cut leaves half of one plane on each side, and a face that ends in a whole plane can have very different values.", "The cut breaks 3.2 Al–S (2.27 Å) and 3.2 Al–Se (2.39 Å) bonds per nm², for the two new faces together.", "The slab's two sides differ, so its energy and stress are their means, and any pair of numbers is in the order of the terminations.", "The slab's atoms weren't shaken in DFT, so any distortion that orders the orbitals at the face may have been missed. In our tests with a U on six faces whose ions have a choice of orbitals, shaking lowered two surface energies, by 12 and 23%.", "The slab is bare and stoichiometric. A learned potential (PET-OMat) chose its cut and starting positions, from which r²SCAN relaxed it, with its middle held. A reconstruction may have been missed.", "The remaining notes are on the crystal's structure and ground state.", "r²SCAN can choose the wrong magnetic order, or give one to a crystal that really has none."], "caution": "Some of these results are doubtful; see the notes after them.", "structure": {"cell": {"a": 7.838, "b": 10.487, "c": 5.538, "beta": 133.85}, "sites": [["Mn", "2a", 0, 0, 0], ["Al", "2a", 0, 0.5057, 0], ["Al", "2b", 0, 0.2635, 0.5], ["Se", "4c", 0.2343, 0.6416, 0.4818], ["S", "4c", 0.2249, 0.3796, 0.9786]], "relaxed_in": "r²SCAN", "starting_structure": "a calculated one from the Open Quantum Materials Database", "slab": {"atoms": 84, "thickness_A": 15.7, "surface_cell": {"a": 11.08, "b": 11.31, "gamma": 91.1}}}, "values": {"mean_surface_energy_J_per_m2": 0.81, "ionisation_energy_eV": [7.47, 7.45], "electron_affinity_eV": [4.76, 4.74], "ionisation_energy_hse06_eV": [7.97, 7.95], "electron_affinity_hse06_eV": [4.42, 4.4], "filled_surface_states_above_valence_top_eV": 1.79, "mean_tensile_surface_stress_averaged_over_directions_N_per_m": -0.3, "outer_atoms_move_out_from_slab_middle_A": [{"Al": -2.79}, {"Al": -2.42}], "moment_within_spheres_of_topmost_atoms_μB": [{"Mn": 4.19}, {"Mn": 4.1}], "their_moment_within_spheres_in_the_crystal_μB": [{"Mn": 4.24}, {"Mn": 4.24}]}, "ground_state": {"method": "r²SCAN", "program": "dft", "energy_above_hull_meV_per_atom": 5, "magnetic_order": "antiferromagnetic"}, "notes_on_the_results": {"notes": ["Relaxing forms new Al–S bonds of 2.38 Å in place of severed ones.", "It moves Al atoms by up to 2.8 Å, so the values are of a face that has rearranged, and may no longer end as it was cut.", "The slab has a gap of at most 0.8 eV. That may be because its faces have states of their own or charge passes between them, but also because its d or f electrons have filled other orbitals than in the crystal, so all its values are doubtful.", "The remaining notes are on the crystal's structure and ground state.", "Without a U, the gap in r²SCAN of a compound with moments on an open d shell can be several times too narrow."]}, "run_times": {"this_property": ["The learned potential PET-OMat, first guess at the structure, which DFT may not use (14 atoms): 11 s on 4 vCPUs (AMD EPYC).", "The learned potential PET-OMat, screening and relaxations of candidate slabs, 6 runs (at most 96 atoms): from 89 s (1 face) to 4.8 min (14 faces) on 16 vCPUs (AMD EPYC), summing to 14 min.", "r²SCAN single point, 29 runs (spin-polarised): from 9 s (14 atoms, 40 k-points) to 9.8 min (70 atoms, 45 k-points, cell with vacuum) on 16 vCPUs (AMD EPYC), summing to 67 min.", "r²SCAN relaxation in a fixed cell, 4 runs (spin-polarised, cell with vacuum): from 99 s (84 atoms, 2 k-points, 6 steps) to 3.6 min (84 atoms, 4 k-points, 8 steps) on 16 vCPUs (AMD EPYC), summing to 9.8 min.", "r²SCAN single point with band energies, 2 runs (bands at 14 k-points, spin-polarised, cell with vacuum): 6.2 min (84 atoms, 9 k-points) and 8.7 min (126 atoms, 4 k-points) on 16 vCPUs (AMD EPYC).", "r²SCAN single point with band energies (14 atoms, 24 k-points, bands at 1 k-point, spin-polarised): 13 s on 4 vCPUs (AMD EPYC).", "HSE06 single point with band energies (14 atoms, 24 k-points, bands at 5 k-points, spin-polarised): 49 s on 16 vCPUs (AMD EPYC).", "HSE06 single point, 2 runs (spin-polarised, cell with vacuum): 5.5 min (56 atoms, 4 k-points) and 6.7 min (84 atoms, 2 k-points) on 16 vCPUs (AMD EPYC).", "Together these used 31 vCPU-hours.", "These runs were for 7 cuts of its faces together."]}}